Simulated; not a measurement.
{"formula": "La2Au6Si3", "space_group": "P-62m", "property": "band gap", "method": {"name": "HSE06, without phonons or spin–orbit coupling", "program": "dft", "known_error": "In our tests HSE06 closed several narrow gaps, of up to 0.3 eV, and an optical one of 0.75 eV. A zero can also be false where the real crystal has a lower symmetry."}, "structure": {"cell": {"a": 7.692, "c": 4.415}, "sites": [["La", "2c", "1/3", "2/3", 0], ["Au", "3f", 0.2115, 0, 0], ["Au", "3g", 0.6685, 0, 0.5], ["Si", "3g", 0.3464, 0, 0.5]], "relaxed_in": "r²SCAN", "starting_structure": "a calculated one from the Alexandria database"}, "values": {"band_gap_eV": 0.0, "band_gap_with_spin_orbit_eV": null}, "ground_state": {"method": "r²SCAN", "program": "dft", "energy_above_hull_meV_per_atom": 0, "band_gap_eV": 0.0, "band_gap_with_spin_orbit_eV": 0.0, "magnetic_order": "none"}, "notes_on_the_results": {"notes": ["HSE06 with spin–orbit coupling wasn't run, since so plain a metal would have no gap with it either."]}, "run_times": {"this_property": ["HSE06 single point with band energies (11 atoms, 96 k-points, bands at 5 k-points): 70 s on 16 vCPUs (AMD EPYC)."]}}